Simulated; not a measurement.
{"formula": "LaCu9Zn3", "space_group": "C2/m", "property": "relaxed structure and formation energy", "method": {"name": "r²SCAN", "program": "dft", "known_error": "On alloys and other crystals with few anions or none in our tests, it missed measured formation enthalpies by 0.05 eV per atom and volumes by 1.5% on average. Its competing phases and elements may have used any of our builds. Put on one zero, their energies agreed within 0.13 meV per atom in nine of ten, but about one magnetic run in fifty ended in another state."}, "notes": ["The hull is built from a list of measured and predicted phases of these elements, in the same method. Most of those were relaxed by a learned potential and then loosely by DFT, which in a few left the potential's cell as it was.", "In our tests the cohesive energies of 22 transition metals missed by 0.4 eV per atom on average, and a compound carries its elements' errors in proportion.", "The states at the Fermi level are averaged over about 0.1 eV.", "A label such as Cu1 counts that element's sites, in the structure's order.", "The formation energy is relative to double hcp La, fcc Cu and hcp Zn.", "Our list of phases has no other structure of this formula, so none was compared."], "values": {"formation_energy_eV_per_atom": -0.096, "energy_above_hull_meV_per_atom": 52, "cohesive_energy_eV_per_atom": 3.43, "band_gap_eV": 0.0, "states_at_fermi_level_per_eV_per_atom": 0.44, "unenhanced_sommerfeld_coefficient_mJ_per_K2_per_mol_of_atoms": 1.04, "density_g_per_cm3": 8.32, "volume_Å3_per_atom": 13.93, "magnetic_order": "none", "dimensions_of_bonding": 3, "is_polar": false, "nearest_neighbours_Å": {"Cu–Zn": 2.42, "Zn–Zn": 2.42, "Cu–Cu": 2.45, "La–Cu": 3.1}, "neighbours": {"La": "14 Cu at 3.10 to 3.25 Å and 6 Zn (2 at 3.28 and 4 at 3.32 Å)", "Cu1": "2 Zn at 2.42 Å, 8 Cu (4 at 2.49 and 4 at 2.62 Å) and 2 La at 3.25 Å [icosahedron]", "Cu2": "3 Zn (1 at 2.46, 1 at 2.48 and 1 at 2.50 Å), 7 Cu at 2.49 to 2.89 Å and 2 La at 3.15 and 3.17 Å [distorted icosahedron]", "Cu3": "10 Cu at 2.45 to 3.05 Å, 3 Zn (1 at 2.64, 1 at 2.66 and 1 at 2.68 Å) and 1 La at 3.10 Å", "Zn1": "10 Cu (2 at 2.42, 4 at 2.46 and 4 at 2.68 Å) and 2 La at 3.28 Å [icosahedron]", "Zn2": "2 Zn at 2.42 Å, 8 Cu at 2.48 to 2.66 Å and 2 La at 3.32 Å [icosahedron]"}, "lowest_mixture_of_other_formulas": [{"formula": "LaCu13", "space_group": "Fm-3c", "share_of_atoms": 0.377, "formation_energy_eV_per_atom": -0.077, "structure_is_from": "the Materials Project"}, {"formula": "Cu3Zn", "space_group": "I4/mmm", "share_of_atoms": 0.323, "formation_energy_eV_per_atom": -0.076, "structure_is_by_analogy": true}, {"formula": "LaCu2Zn3", "space_group": "P6/mmm", "share_of_atoms": 0.3, "formation_energy_eV_per_atom": -0.313, "structure_is_by_analogy": true}], "energy_above_that_mixture_meV_per_atom": 52}, "structure": {"cell": {"a": 4.836, "b": 12.362, "c": 6.493, "beta": 111.09}, "sites": [["La", "2a", 0, 0, 0], ["Cu", "2c", 0, 0, 0.5], ["Cu", "8j", 0.1162, 0.3831, 0.2352], ["Cu", "8j", 0.1706, 0.1782, 0.3608], ["Zn", "2d", 0, 0.5, 0.5], ["Zn", "4e", 0.25, 0.25, 0]], "relaxed_in": "r²SCAN", "before_relaxation": {"source": "a guess, made by putting other elements into a known structure and scaling its cell", "space_group": "C2/m", "cell": {"a": 4.896, "b": 12.377, "c": 6.513, "beta": 108.83}, "sites": [["La", "2a", 0, 0, 0], ["Cu", "2c", 0, 0, 0.5], ["Cu", "8j", 0.0911, 0.3901, 0.2159], ["Cu", "8j", 0.1516, 0.179, 0.3442], ["Zn", "2d", 0, 0.5, 0.5], ["Zn", "4e", 0.25, 0.25, 0]]}}, "notes_on_the_results": {"notes": ["DFT reaches this structure both by itself and after a learned potential has taken the relaxation's first steps. No distortion of lower symmetry was looked for, except any that an order of spins or orbitals brings, so the crystal may be unstable against one.", "No lower state came from starting with parallel spins."]}, "run_times": {"relaxation_and_ground_state": ["The learned potential PET-MAD, first guess at the structure, which DFT may not use (13 atoms): 12 s on 4 vCPUs (Intel Xeon).", "r²SCAN single point, 3 runs (13 atoms): from 17 s (192 k-points, light settings) to 37 s (48 k-points, spin-polarised) on 4 vCPUs, summing to 90 s.", "r²SCAN single point, 3 runs (13 atoms): from 11 s (192 k-points, spin-polarised, light settings) to 38 s (480 k-points) on 16 vCPUs, summing to 66 s.", "r²SCAN relaxation, 3 runs (13 atoms): from 9 s (81 k-points, 5 steps) to 41 s (240 k-points, 5 steps) on 16 vCPUs, summing to 75 s.", "r²SCAN single point with band energies (13 atoms, 288 k-points, bands at 368 k-points): 19 s on 16 vCPUs (AMD EPYC).", "Together these used 49 vCPU-minutes."]}}